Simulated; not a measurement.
{"formula": "Nb2GaC", "space_group": "R3m", "property": "surface energy and work function", "of": {"face": "(0 0 0 1)", "terminations": ["Nb, with C at 1.24 Å beneath it as cut", "Ga, with Nb at 2.17 Å and C at 3.41 Å beneath it as cut"]}, "method": {"name": "r²SCAN on a slab", "program": "dft", "known_error": "In our r²SCAN tests, work functions were 0.2 eV too low on average and up to 0.7 (37 faces of 16 crystals), and five elements' mean surface energies within 21% of measurement; compounds' are untested."}, "notes": ["The surface stress is rough: in our test on one face of a metal, it went from 0.8 to 1.9 N/m with the mesh and the thickness.", "The cut breaks 35.7 Nb–Ga (2.85 Å) bonds per nm², for the two new faces together.", "The slab's two sides differ, so its energy and stress are their means, and any pair of numbers is in the order of the terminations.", "The slab is bare and stoichiometric. A learned potential (PET-OMat) chose its cut and starting positions, from which r²SCAN relaxed it, with its middle held. A reconstruction may have been missed, and no other thickness was tried."], "structure": {"cell": {"a": 3.115, "c": 20.582}, "sites": [["Nb", "3a", 0, 0, 0], ["Nb", "3a", 0, 0, 0.2129], ["Ga", "3a", 0, 0, 0.4389], ["C", "3a", 0, 0, 0.6066]], "relaxed_in": "r²SCAN", "starting_structure": "a calculated one from the Alexandria database", "slab": {"atoms": 8, "thickness_A": 13.7, "surface_cell": {"a": 3.12, "b": 3.11, "gamma": 120.0}}}, "values": {"mean_surface_energy_J_per_m2": 2.44, "work_function_eV": [4.7, 4.27], "mean_tensile_surface_stress_averaged_over_directions_N_per_m": 0.7, "outer_atoms_move_out_from_slab_middle_A": [{"Nb": -0.04}, {"Ga": 0.0}]}, "ground_state": {"method": "r²SCAN", "program": "dft", "energy_above_hull_meV_per_atom": 0, "magnetic_order": "none"}, "notes_on_the_results": {"notes": ["Another cut of this face gives 2.48 J/m², as the mean of its two sides."]}, "run_times": {"this_property": ["The learned potential PET-OMat, first guess at the structure, which DFT may not use (4 atoms): 12 s on 4 vCPUs (Intel Xeon).", "The learned potential PET-OMat, screening and relaxations of candidate slabs, 3 runs (at most 112 atoms): from 30 s (1 face) to 1.9 min (13 faces) on 16 vCPUs (Intel Xeon), summing to 2.9 min.", "r²SCAN relaxation in a fixed cell, 3 runs (cell with vacuum): from 36 s (16 atoms, 84 k-points, 10 steps) to 96 s (24 atoms, 72 k-points, 5 steps) on 16 vCPUs, summing to 3.2 min.", "r²SCAN relaxation in a fixed cell (8 atoms, 144 k-points, cell with vacuum, 4 steps): 19 s on 4 vCPUs (AMD EPYC).", "r²SCAN single point, 4 runs: from 25 s (16 atoms, 198 k-points, cell with vacuum) to 58 s (24 atoms, 144 k-points, cell with vacuum) on 16 vCPUs (AMD EPYC), summing to 2.8 min.", "r²SCAN single point, 4 runs: from 25 s (8 atoms, 324 k-points, cell with vacuum) to 2.1 min (4 atoms, 3,600 k-points) on 4 vCPUs (AMD EPYC), summing to 5.4 min.", "Together these used 2.7 vCPU-hours.", "These runs were for 4 cuts of its faces together."]}}